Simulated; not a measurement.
{"formula": "La5MgTe8", "space_group": "I-4", "property": "plasma frequency and Fermi velocity", "method": {"name": "r²SCAN+rVV10", "program": "The DFT code and BoltzTraP2 26.3.1", "known_error": "In our tests on 28 metals, its plasma frequencies missed the measured ones by 13% in the median and were mostly too high, most of all in the magnets Fe and FeSn, at 1.7 and 2.6 times the measured."}, "notes": ["BoltzTraP2 interpolated the bands from 75 irreducible k-points. The sums over the Fermi surface are at 300 K, without spin–orbit coupling. The plasma frequency is Drude's, unscreened. All electrons are taken to have one mean free path λ, which isn't calculated. Correlations that make electrons heavier are left out."], "structure": {"cell": {"a": 9.532, "c": 9.822}, "sites": [["La", "2a", 0, 0, 0], ["La", "8g", 0.1258, 0.2522, 0.6159], ["Mg", "2c", 0, 0.5, 0.25], ["Te", "8g", 0.0635, 0.1924, 0.2918], ["Te", "8g", 0.0803, 0.3212, 0.937]], "relaxed_in": "r²SCAN+rVV10", "starting_structure": "a calculated one from the Alexandria database"}, "values": {"plasma_frequency_eV": 1.32, "rms_fermi_velocity_1e5_m_per_s": 2.05, "resistivity_times_mean_free_path_1e-16_ohm_m2": 59.5, "lowest_plasma_frequency_eV": 1.2, "highest_plasma_frequency_eV": 1.38, "resistivity_times_mean_free_path_along_best_axis_1e-16_ohm_m2": 55.0, "resistivity_times_mean_free_path_along_worst_axis_1e-16_ohm_m2": 71.3}, "ground_state": {"method": "r²SCAN+rVV10", "program": "dft", "energy_above_hull_meV_per_atom": 47, "magnetic_order": "none"}, "notes_on_the_results": {"notes": ["The plasma frequency is 1.38 eV in the ab plane and 1.20 along c, with a root mean square of 1.32. On their own k-mesh, these sums have 0.51 states per eV and atom at the Fermi level.", "The resistivity times λ is 55.0 × 10⁻¹⁶ Ω m² in the ab plane and 71.3 along c, with a harmonic mean of 59.5.", "The remaining notes are on the crystal's structure and ground state.", "The ground state's Fermi level lies about 0.4 eV above a gap of about 1.3 eV, with 1 electron between them for every 14 atoms."]}, "run_times": {"this_property": ["r²SCAN+rVV10 single point with band energies, 3 runs (14 atoms, 96 k-points): from 19 s (bands at 75 k-points) to 2.0 min (bands at 320 k-points) on 16 vCPUs, summing to 2.8 min.", "BoltzTraP2, band interpolation and Boltzmann transport, 2 runs (14 atoms, 6 bands): 3 s (32 irreducible k-points) and 3 s (75 irreducible k-points) on 4 vCPUs (AMD EPYC).", "Together these used 45 vCPU-minutes."]}}